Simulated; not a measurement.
{"fragment": "MoHCp(CO)3", "formula": "MoC8H6O3", "covered_by": "CO*, 16 in the cell, or 9.1 a nm²", "abbreviations": {"Cp": "cyclopentadienyl, C5H5"}, "face": "Mo(110)", "about": "Part of a network of reactions for the thermal atomic layer deposition of Mo on itself. The slab was cut from the crystal at rev-vdW-DF2's lattice (a = 3.149 Å), and is 6.7 Å thick, with its lowest 50% of atoms held. In rev-vdW-DF2's tests of this slab with Cl, CO and an adatom, a finer k-mesh than the energies' moved an energy of adsorption by up to 0.03 eV (1.5%), a wider cell (where the site was the same) by 0.02 eV (0.8%), and more held layers by 0.02 eV (0.9%), where the percentages are of those energies' mean size. ", "method": "Plane-wave PAW DFT in our DFT code. rev-vdW-DF2 made the structures and vibrations, from starts that learned potentials proposed, and r²SCAN+rVV10, optB88-vdW and RPBE are single points on those structures. optB88-vdW is close kin to rev-vdW-DF2, so their agreement shows little. RPBE has no dispersion, so it binds large fragments too weakly, to the slab and to each other. A star marks what is adsorbed. Energies are electronic, with no zero-point energy unless they say so. PET-MAD ran with D3 dispersion. The slab is Mo100, with its lowest 50 atoms held, in a cell of 1.75 nm² by 25 Å, with a dipole correction. Its k-mesh is 2×2 shifted for structures and 3×3 for energies, which are extrapolated from a Gaussian smearing of 0.2 eV. Each energy had a search for lower electronic states. rev-vdW-DF2's also tested for a magnet, and the other methods have spin only where it found one. In a bond or a structure the slab's atoms are marked (s) and the layer's (l), and z is from the slab's highest atom under the layer alone. Atoms count as bonded within 1.22 times the sum of their covalent radii plus 0.1 Å, and hollows of different stacking aren't told apart. Wavenumbers are with the slab held still, so by the reduced mass the stretch of a bond to one of its atoms is too low, by up to about half where that atom is much the lighter. The layer is held still too, so the stretch of a heavy atom's bond to one of its light atoms can be several times too low. The layer's copies are spectators, and whatever the equation names is added to them. Every structure has that same count, which stay whole on the slab but are arranged anew, and its energy is taken against the layer alone, as its own search arranged it, which needn't be the lowest way. What is added can squeeze the spectators into the rest of a small cell, which can cost more than on a wide face at this coverage. Only a metal atom that is added, bare or in a complex, may bond to spectators, and not if one of its ligands is their like. Any other bond to one counts as another species, and so as another step. Whether such a layer would form, or last at a process's temperature, isn't tested here.", "the_layer_alone_in_rev-vdW-DF2": {"copies_by_their_bonds": {"C to 1 Mo": 5, "C to 3 Mo": 4, "C to 2 Mo": 3, "C to 2 Mo; O to 1 Mo": 2, "C to 3 Mo; O to 1 Mo": 1, "C to 4 Mo; O to 2 Mo": 1}}, "known_errors": ["Against 9 binding energies of H, O and small molecules on Ru, Rh and Ir, derived from measurements, the mean absolute error was 0.33 eV (29% of the mean size) in rev-vdW-DF2, 0.49 (43%) in r²SCAN+rVV10, 0.33 (29%) in optB88-vdW and 0.29 (25%) in RPBE. In rev-vdW-DF2, all of them were too strong. RPBE's error is mostly that of NH₃ and two alkanes, which it binds too weakly or not at all. In rev-vdW-DF2, 7 differences between them of over 0.2 eV (0.61 on average) were 25% off, and 100% had the right sign. So rev-vdW-DF2 missed our pass mark (0.2 eV and 25%, with differences under 50% off and 85% right in sign). Trends between faces are barely tested. No measured case had a halogen, a precursor or a large ligand, or was on Mo or a compound.", "In all 26 whole reactions that were checked against tabulated enthalpies (of metal halides, carbonyls and RuO₄), all four methods put the way from the gaseous precursor to the film too far uphill, by a mean 1.6 to 1.9 eV a molecule (47% to 57% of the mean size). Their spread doesn't show this error, and how it's shared among the steps is unknown.", "That check is of clean faces. Among spectators only two values were checked, water's binding among O on Ru and CO's barrier to burning among O on Rh (with 0.44 of a layer, against the measured 0.5), and the mean absolute error was 0.18 eV (20% of the mean size) in rev-vdW-DF2, 0.33 (37%) in r²SCAN+rVV10, 0.18 (21%) in optB88-vdW and 0.27 (30%) in RPBE. These are too few for a pass.", "A lower arrangement may exist. A fragment that is no step's reactant has seldom had such a start.", "Of 161 random states and tops on covered faces, a search twice as long from another seed found one lower by over 0.1 eV for 29 (18%), by 1.12 eV at most, and only a higher one for 25. It found one for 1 of the 2 that had none.", "In 14 random cases with no spin in the narrower cells, VASP's r²SCAN+rVV10 gave the saddles' heights over their two ends within 0.008 eV of this program's on average (1.0% of their mean size), and 0.04 eV at worst."], "search": "The learned potential PET-MAD relaxed 56 starts, and then 64 changes to the lowest. The starts brought the free molecule down onto the layer or into a hole in it, or took its poses from the clean face, so a lower form may lie behind a barrier. Some were set aside, as it broke up (3 starts); it bonded to a spectator (1 start). Another learned potential relaxed the lowest again. DFT relaxed 4 of the proposed structures.", "reaction": "MoHCp(CO)3(g) → MoHCp(CO)3*", "its_energy_eV": {"covered": {"rev-vdW-DF2": -4.14, "r²SCAN+rVV10": -4.59, "optB88-vdW": -3.98, "RPBE": -0.59, "range": "4.00 eV, 120% of their mean size (0.61 eV without RPBE)", "signs": "agree"}, "clean": {"rev-vdW-DF2": -5.47, "r²SCAN+rVV10": -5.98, "optB88-vdW": -5.23, "RPBE": -2.89}}, "rise_from_the_clean_face_eV": {"rev-vdW-DF2": 1.33, "r²SCAN+rVV10": 1.39, "optB88-vdW": 1.25, "RPBE": 2.3, "range": "1.05 eV, 67% of their mean size (0.14 eV without RPBE)", "signs": "agree"}, "in_rev-vdW-DF2": {"bonded": "Mo to 3 Mo; C to 3 Mo (×2); O to 2 Mo (×2); C to 2 Mo; O to 1 Mo; H to 1 Mo", "bonded_on_the_clean_face": "Mo to 3 Mo; C to 3 Mo (×2); O to 2 Mo (×2); C to 2 Mo; O to 1 Mo; H to 1 Mo", "bonds_to_the_slab_Å": {"Mo1–Mo(s)": [2.88, 2.95, 2.99], "C12–Mo(s)": [2.12, 2.26, 2.46], "O13–Mo(s)": [2.15, 2.28], "C14–Mo(s)": [2.23, 2.25], "O15–Mo(s)": [2.18], "C16–Mo(s)": [2.16, 2.3, 2.35], "O17–Mo(s)": [2.13, 2.3], "H18–Mo(s)": [1.87]}, "own_bonds_Å": {"Mo1–C2": 2.33, "Mo1–C4": 2.34, "C2–C4": 1.43, "Mo1–C6": 2.34, "C4–C6": 1.43, "Mo1–C8": 2.32, "C6–C8": 1.43, "Mo1–C10": 2.32, "C2–C10": 1.43, "C8–C10": 1.43, "Mo1–C12": 2.04, "C12–O13": 1.32, "Mo1–C14": 2.08, "C14–O15": 1.25, "Mo1–C16": 2.03, "C16–O17": 1.34, "Mo1–H18": 1.89}, "bader_charge_e": -2.13, "bader_charges_e": {"Mo1": 1.38, "C2": -0.11, "C4": -0.11, "C6": -0.11, "C8": -0.11, "C10": -0.12, "C12": -0.12, "O13": -1.07, "C14": 0.23, "O15": -1.09, "C16": -0.17, "O17": -1.07}, "work_function_eV": {"the_layer_alone": 6.41, "with_it": 5.78}, "wavenumbers_cm-1": "55 76 86 128 152 156 181 228 241 262 296 309 345 357 368 372 386 392 424 473 480 491 501 589 596 602 679 822 824 843 862 870 933 938 1001 1001 1005 1052 1054 1109 1137 1191 1248 1288 1348 1350 1413 1414 1436 3137 3140 3147 3151 3163", "to_the_nearest_spectators_Å": ["H11–O(l) 2.28", "H18–C(l) 2.57", "O17–C(l) 2.68"], "structure_Å": "Mo1 0.00 0.00 2.28; C2 1.07 0.72 4.22; H3 1.87 1.45 4.17; C4 -0.32 1.01 4.37; H5 -0.76 2.00 4.44; C6 -1.04 -0.23 4.36; H7 -2.12 -0.34 4.43; C8 -0.09 -1.28 4.21; H9 -0.32 -2.35 4.16; C10 1.21 -0.70 4.13; H11 2.15 -1.24 4.00; C12 0.10 -1.78 1.28; O13 0.49 -3.01 1.55; C14 -1.31 1.47 1.62; O15 -2.37 2.01 2.00; C16 1.66 0.63 1.29; O17 2.97 0.63 1.54; H18 -1.76 -0.40 1.71; Mo(s) -1.63 -0.71 -0.13; Mo(s) 1.09 -0.74 -0.28; Mo(s) 0.14 1.82 -0.04; Mo(s) -0.72 -3.27 -0.21; Mo(s) 1.99 -3.32 -0.13; Mo(s) -2.59 1.92 -0.17; Mo(s) 2.89 1.83 -0.23; Mo(s) 3.84 -0.69 -0.13; O(l) 3.63 -2.43 2.74; C(l) -3.16 -2.55 1.74; C(l) 4.86 2.52 1.59"}, "doubts": ["Some of these results are doubtful; see the notes after them."], "notes_on_the_results": {"doubts": ["In rev-vdW-DF2 1 of 4 starts of MoHCp(CO)3* on the clean face didn't stay as they were. The lowest of those became MoCp(CO)3* + H*, 1.11 eV below the given state, which may be short-lived.", "On PET-MAD 49 of 112 starts of MoHCp(CO)3* on the clean face broke up, so it may split as it lands. Its state is only the lowest that stayed whole."]}, "run_times": ["a search for a fragment's layers with the learned potential PET-MAD (166 atoms): 9,360 s on 16 vCPUs (AMD EPYC).", "anneals by molecular dynamics, and relaxations with a learned potential, and not DFT (132 atoms): 78 s on one shared H100.", "relaxations with a learned potential, and not DFT, 2 runs (132 to 150 atoms): 2 to 3 s each on one shared H100.", "rev-vdW-DF2 relaxation of a slab in our DFT code, 8 runs (132 to 150 atoms): 332 to 3,101 s each on 16 vCPUs (AMD EPYC, Intel Xeon).", "rev-vdW-DF2 single point on a slab in our DFT code, with a search for lower electronic states, 4 runs (132 atoms): 94 to 720 s each on 16 vCPUs (AMD EPYC, Intel Xeon).", "a search for a fragment's poses with the learned potential PET-MAD (118 atoms): 1,747 s on 16 vCPUs (AMD EPYC).", "a search for a fragment's poses among spectators with the learned potential PET-MAD (150 atoms): 2,906 s on 16 vCPUs (AMD EPYC).", "r²SCAN+rVV10 single point on a slab in our DFT code, with a search for lower electronic states, 4 runs (132 to 150 atoms): 353 to 797 s each on 16 vCPUs (AMD EPYC, Intel Xeon).", "optB88-vdW single point on a slab in our DFT code, with a search for lower electronic states, 4 runs (132 to 150 atoms): 151 to 203 s each on 16 vCPUs (AMD EPYC, Intel Xeon).", "RPBE single point on a slab in our DFT code, with a search for lower electronic states, 4 runs (132 to 150 atoms): 113 to 350 s each on 16 vCPUs (AMD EPYC, Intel Xeon).", "a run of our DFT code that needed more memory, 3 runs (132 to 150 atoms): 203 to 585 s each on 16 vCPUs (AMD EPYC, Intel Xeon).", "rev-vdW-DF2 single point on a slab in our DFT code, with a search for lower electronic states, 3 runs (132 to 150 atoms): 315 to 1,333 s each on 32 vCPUs (AMD EPYC, Intel Xeon).", "rev-vdW-DF2 force constants of an adsorbate by finite differences in our DFT code, 3 runs (150 atoms): 2,540 to 5,455 s each on 16 vCPUs (Intel Xeon).", "rev-vdW-DF2 relaxation with a molecule's height held in our DFT code, with the learned potential PET-MAD choosing the steps (150 atoms): 1,036 s on 16 vCPUs (Intel Xeon)."]}